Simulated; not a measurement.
{"formula": "Ca2Pt3CuSb4", "space_group": "P-4m2", "property": "Mössbauer parameters", "of": {"nucleus": "121Sb"}, "method": {"name": "r²SCAN", "program": "dft", "known_error": "In our tests its isomer shifts missed 16 measured ones by 0.5 mm/s on average, and its quadrupole couplings missed 83 measured ones of various elements, three of them Sb's, by 10% in the median."}, "notes": ["The parameters are for atoms at rest. Velocities are for the γ ray of 37.13 keV. The coupling is eQVzz, for the ground level's tabulated quadrupole moment Q of −543 mb (Stone, IAEA, INDC(NDS)-0833, 2021). A site's number counts its element's sites in the structure's order.", "The isomer shift is against InSb, from the density at the nucleus by a straight line that is fitted to the measured shifts of 16 sites. In our tests that line put InSb itself at +0.47 mm/s, and not at zero. How well it ranks similar crystals hasn't been tested.", "Spin–orbit coupling is left out, which can move the gradients at and beside Pt and Sb. In our tests it moved some heavy elements' by next to nothing, and Bi's in Bi₂Se₃ by over half."], "caution": "Some of these results are doubtful; see the notes after them.", "structure": {"cell": {"a": 4.527, "c": 10.932}, "sites": [["Ca", "2g", 0, 0.5, 0.2316], ["Pt", "1a", 0, 0, 0], ["Pt", "2g", 0, 0.5, 0.6317], ["Cu", "1b", 0.5, 0.5, 0], ["Sb", "1c", 0.5, 0.5, 0.5], ["Sb", "1d", 0, 0, 0.5], ["Sb", "2g", 0, 0.5, 0.8698]], "relaxed_in": "r²SCAN", "starting_structure": "a calculated one from the Alexandria database"}, "values": {"sites": {"Sb1": {"isomer_shift_mm_per_s": -0.66, "quadrupole_coupling_mm_per_s": 6.07, "Vzz_1e21_V_per_m2": -13.9, "asymmetry": 0, "Vzz_axis": "along c"}, "Sb2": {"isomer_shift_mm_per_s": -0.71, "quadrupole_coupling_mm_per_s": 6.0, "Vzz_1e21_V_per_m2": -13.7, "asymmetry": 0, "Vzz_axis": "along c"}, "Sb3": {"isomer_shift_mm_per_s": 1.84, "quadrupole_coupling_mm_per_s": -1.24, "Vzz_1e21_V_per_m2": 2.84, "asymmetry": 0.53, "Vzz_axis": "at right angles to c"}}, "mean_isomer_shift_mm_per_s": 0.58}, "ground_state": {"method": "r²SCAN", "program": "dft", "energy_above_hull_meV_per_atom": 113, "magnetic_order": "none"}, "notes_on_the_results": {"notes": ["At Sb3, a coarser mesh of k-points changes the quadrupole coupling by 0.13 mm/s.", "By Löwdin's projections, Sb1's valence shell holds 1.69 s and 3.37 p electrons, of which the p orbital along the axis of Vzz holds 1.28 electrons, and the two across it 1.05 each on average; Sb2's valence shell holds 1.70 s and 3.36 p electrons, of which the p orbital along the axis of Vzz holds 1.28 electrons, and the two across it 1.04 each on average; Sb3's valence shell holds 1.60 s and 3.82 p electrons, of which the p orbital along the axis of Vzz holds 1.25 electrons, and the two across it 1.29 each on average. These counts move charge from anions to cations, so they compare only between sites with like neighbours, and to about 0.03 electron. In our tests such counts followed large changes of a gradient, but not always those of about 10%. In a few test crystals an s electron was worth about −19 mm/s of shift, and a p electron +1."]}, "run_times": {"this_property": ["r²SCAN single point with electric field gradients (10 atoms, 1,690 k-points): 77 s on 16 vCPUs (Intel Xeon).", "r²SCAN single point with electric field gradients (10 atoms, 784 k-points): 65 s on 4 vCPUs (Intel Xeon).", "r²SCAN single point (10 atoms, 384 k-points): 60 s on 4 vCPUs (Intel Xeon).", "Together these used 29 vCPU-minutes."]}}